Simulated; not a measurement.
{"formula": "Rb3Na2AgF9", "space_group": "C2/m", "property": "magnetic ground state among collinear orders", "method": {"name": "r²SCAN", "program": "dft", "known_error": "On oxides and halides that come out as metals without a U in our tests, it told rightly whether a magnet has a net moment or is an antiferromagnet in 25 of 44, and gave moments to 32 of 38 that have no magnetic order. Its competing phases and elements may have used any of our builds. Put on one zero, their energies agreed within 0.13 meV per atom in nine of ten, but about one magnetic run in fifty ended in another state."}, "notes": ["The moments are spins alone, and a site's is that within a sphere whose radius is about 0.4 of its atom's shortest bond.", "A label such as F1 counts that element's sites, in the structure's order.", "The polarisation is averaged over about 0.1 eV.", "Without a U, r²SCAN can turn an insulating oxide or halide with moments into a metal.", "r²SCAN can give a metal moments that are too large, or that the real one lacks, and can choose the wrong order."], "caution": "Some of these results are doubtful; see the notes after them.", "structure": {"cell": {"a": 10.678, "b": 6.043, "c": 7.542, "beta": 90.8}, "sites": [["Rb", "2a", 0, 0, 0], ["Rb", "4i", 0.3303, 0, 0.7073], ["Na", "4i", 0.3352, 0, 0.1681], ["Ag", "2c", 0, 0, 0.5], ["F", "2b", 0, 0.5, 0], ["F", "4e", 0.25, 0.25, 0], ["F", "4i", 0.1676, 0, 0.3599], ["F", "8j", 0.0685, 0.2305, 0.6575]], "relaxed_in": "r²SCAN", "starting_structure": "a calculated one from the Alexandria database"}, "values": {"magnetic_order": "ferromagnetic", "kind_of_order_is_decided_in_this_method": false, "net_moment_μB_per_formula_unit": 1.0, "magnetisation_T": 0.048, "site_moments_μB": {"Ag": 0.55, "F1": -0.07, "F2": -0.1, "F4": 0.06, "F3": 0.21}, "spin_polarisation_at_fermi_level_percent": 99, "whole_band_gap_of_the_insulating_spin_eV": 0.79, "list_of_orders_from_another_structure_or_filling": [{"order": "parallel spins (0.7 μB on Ag)", "energy_meV_per_magnetic_atom": 0}, {"order": "spins opposed in none of the Ag–Ag pairs at 6.08 Å and half at 7.57 Å", "energy_meV_per_magnetic_atom": 16.6}, {"order": "spins opposed in 2/3 of the Ag–Ag pairs at 6.08 Å and all at 7.57 Å", "energy_meV_per_magnetic_atom": 26}, {"order": "spins opposed in none of the Ag–Ag pairs at 6.08 Å and all at 7.57 Å", "energy_meV_per_magnetic_atom": 33}]}, "ground_state": {"method": "r²SCAN", "program": "dft", "energy_above_hull_meV_per_atom": 22}, "notes_on_the_results": {"notes": ["By their coarse meshes of k-points, the list's energies can be several meV off.", "The runs in the list of orders had another structure, spin state or filling of the orbitals than the ground state, so their energies don't measure the coupling of its spins.", "The crystal's relaxation began in space group P-3m1 with 15 atoms in the primitive cell, and didn't keep that symmetry.", "The magnetic order is undecided, since the lowest states are too close to rank with confidence. One of them has opposed spins and no net moment, and the values are for another.", "This is the lowest state found from eight collinear starts. The list's distances and energies, per Ag, are from rougher runs with fewer k-points, on the structure to which parallel spins first relaxed. With the two compared states relaxed and with the full k-points, the best other state (spins opposed in 2/3 of the pairs at 6.08 Å and all at 7.57 Å) lies 2.4 meV per Ag higher. The list leaves out further states, from +41 up.", "Parallel spins gain 46 meV per Ag on leaving the crystal's symmetry, under which the electrons share a degenerate level's orbitals equally. That comes from filling some of those orbitals rather than others, together with the distortion, and mostly from the filling if the atoms hardly move.", "The ground state's Fermi level lies about 0.1 eV below a gap of about 0.5 eV, with 1 hole between them for every 15 atoms. It is a half-metal, with its gap in the minority spin."]}}